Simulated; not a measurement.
{"formula": "WO3N2H4", "space_group": "P3_221", "property": "phonon spectrum", "method": {"name": "harmonic phonons by finite displacements in r²SCAN+U+rVV10", "program": "Our DFT code for the forces and phonopy 4.13 for the interpolation, with our own scripts for the force constants and sums", "known_error": "In our tests of r²SCAN, 11 of 136 crystals with a measured structure had an imaginary mode, and in 7 crystals whose lowest mode was at 20i to 73i cm⁻¹, VASP's lay within 9 cm⁻¹ of it."}, "notes": ["The force constants are from frozen waves at 4 distinct wavevectors, on a superlattice that is at least 11 Å across.", "The LO–TO splitting is from Born charges and ε∞ found by perturbation theory in our DFT code with r²SCAN+U.", "The optical frequencies at Γ are without the shift of the longitudinal modes.", "The zone's boundary is listed only where a wave doubles the cell.", "The dispersion's lines are in the reciprocal axes of the conventional cell, and run from Γ up to the wave that doubles the primitive cell. A point with * is interpolated, which is least sure for the lowest branches, and can make a real mode imaginary. At ζ = 0 the longitudinal modes have their shift for that direction.", "A negative frequency is an imaginary one.", "The values leave out spin–orbit coupling.", "The remaining notes are on the crystal's structure and ground state.", "In our tests on oxides, the gap in r²SCAN with a U missed measured ones by 0.5 eV on average, and was about as often too wide as too narrow.", "With spin–orbit coupling a gap in r²SCAN+U+rVV10 is usually too narrow, so it needn't be nearer the real one than the gap without."], "caution": "Some of these results are doubtful; see the notes after them.", "structure": {"cell": {"a": 5.749, "c": 9.195}, "sites": [["W", "3a", 0.1915, 0, "2/3"], ["O", "3b", 0.7995, 0, "1/6"], ["O", "6c", 0.2378, 0.4936, 0.2527], ["N", "6c", 0.006, 0.2567, 0.7547], ["H", "6c", 0.1242, 0.4512, 0.7199], ["H", "6c", 0.184, 0.3883, 0.9457]], "relaxed_in": "r²SCAN+U+rVV10 (U = 3 eV on W)", "starting_structure": "a measured one from the Crystallography Open Database"}, "values": {"has_imaginary_modes": null, "highest_frequency_cm-1": 3397, "optical_frequencies_at_gamma_cm-1": [-8, 74, 74, 96, 110, 110, 114, 178, 178, 180, 184, 184, 203, 208, 212, 212, 243, 250, 250, 256, 277, 277, 294, 294, 345, 351, 351, 364, 364, 366, 375, 381, 381, 430, 449, 449, 449, 464, 464, 602, 617, 617, 670, 680, 680, 702, 812, 812, 872, 885, 885, 930, 960, 960, 1020, 1022, 1022, 1171, 1202, 1202, 1223, 1246, 1246, 1323, 1323, 1329, 1433, 1433, 1459, 1629, 1629, 1630, 1638, 1662, 1662, 3309, 3313, 3313, 3322, 3322, 3326, 3364, 3365, 3365, 3377, 3377, 3378], "highest_longitudinal_frequency_at_gamma_cm-1": 3397, "frequencies_at_zone_boundary_cm-1": {"M": [15, 58, 60, 75, 83, 90, 99, 130, 141, 154, 160, 176, 181, 186, 198, 208, 215, 220, 224, 246, 258, 263, 265, 269, 277, 281, 287, 336, 340, 350, 354, 356, 362, 380, 381, 400, 431, 446, 448, 451, 466, 470, 613, 626, 629, 665, 678, 679, 699, 822, 827, 870, 873, 902, 941, 962, 962, 1021, 1022, 1023, 1179, 1195, 1201, 1223, 1238, 1250, 1318, 1326, 1331, 1434, 1435, 1459, 1623, 1634, 1640, 1645, 1646, 1659, 3311, 3313, 3313, 3323, 3325, 3334, 3361, 3367, 3373, 3375, 3386, 3393], "A": [22, 22, 35, 36, 82, 82, 102, 102, 103, 129, 129, 179, 186, 186, 197, 197, 207, 229, 235, 257, 257, 260, 260, 280, 281, 281, 286, 348, 348, 356, 364, 364, 372, 376, 383, 383, 434, 434, 454, 454, 465, 467, 609, 628, 628, 674, 695, 695, 794, 794, 818, 878, 901, 901, 939, 939, 972, 1021, 1021, 1021, 1181, 1181, 1215, 1231, 1231, 1252, 1320, 1329, 1329, 1423, 1451, 1451, 1628, 1628, 1630, 1651, 1651, 1666, 3312, 3312, 3315, 3319, 3325, 3325, 3364, 3364, 3366, 3377, 3378, 3378], "L": [57, 61, 70, 83, 84, 87, 93, 131, 139, 143, 156, 170, 181, 185, 195, 203, 217, 228, 237, 247, 253, 261, 269, 274, 274, 286, 288, 335, 340, 348, 354, 354, 366, 372, 389, 397, 436, 437, 450, 457, 467, 471, 621, 632, 637, 671, 689, 690, 732, 744, 848, 869, 878, 896, 944, 952, 971, 1020, 1022, 1023, 1183, 1189, 1204, 1225, 1240, 1244, 1319, 1324, 1332, 1428, 1450, 1450, 1624, 1633, 1641, 1643, 1647, 1659, 3312, 3313, 3313, 3322, 3329, 3329, 3361, 3367, 3370, 3379, 3382, 3393]}, "dispersion_cm-1": {"(ζ, 0, 0)": {"ζ = 0": [-8, 0, 0, 0, 74, 74, 96, 110, 114, 114, 178, 178, 180, 184, 187, 203, 207, 212, 217, 243, 250, 251, 256, 277, 277, 294, 297, 345, 351, 353, 364, 366, 367, 375, 381, 385, 430, 449, 449, 452, 464, 467, 602, 617, 617, 670, 680, 681, 702, 812, 859, 872, 885, 914, 930, 960, 967, 1020, 1022, 1023, 1171, 1202, 1203, 1223, 1246, 1250, 1323, 1324, 1329, 1433, 1437, 1459, 1629, 1630, 1631, 1638, 1662, 1664, 3309, 3313, 3313, 3322, 3326, 3330, 3364, 3365, 3366, 3377, 3378, 3397], "ζ = 1/4*": [14, 37, 49, 63, 80, 84, 91, 117, 127, 132, 169, 178, 182, 185, 189, 208, 209, 217, 220, 244, 252, 258, 261, 274, 283, 287, 290, 342, 344, 349, 358, 359, 364, 380, 383, 392, 430, 447, 449, 452, 466, 467, 608, 622, 622, 667, 679, 680, 700, 813, 845, 871, 878, 909, 937, 961, 963, 1021, 1022, 1023, 1174, 1200, 1202, 1223, 1242, 1250, 1320, 1325, 1330, 1434, 1437, 1459, 1626, 1632, 1634, 1640, 1657, 1661, 3310, 3313, 3314, 3322, 3326, 3332, 3363, 3366, 3369, 3375, 3383, 3395], "ζ = 1/2": [15, 58, 60, 75, 83, 90, 99, 130, 141, 154, 160, 176, 181, 186, 198, 208, 215, 220, 224, 246, 258, 263, 265, 269, 277, 281, 287, 336, 340, 350, 354, 356, 362, 380, 381, 400, 431, 446, 448, 451, 466, 470, 613, 626, 629, 665, 678, 679, 699, 822, 827, 870, 873, 902, 941, 962, 962, 1021, 1022, 1023, 1179, 1195, 1201, 1223, 1238, 1250, 1318, 1326, 1331, 1434, 1435, 1459, 1623, 1634, 1640, 1645, 1646, 1659, 3311, 3313, 3313, 3323, 3325, 3334, 3361, 3367, 3373, 3375, 3386, 3393]}, "(ζ, ζ, 0)": {"ζ = 0": [-8, 0, 0, 0, 74, 74, 96, 110, 114, 114, 178, 178, 180, 184, 187, 203, 207, 212, 217, 243, 250, 251, 256, 277, 277, 294, 297, 345, 351, 353, 364, 366, 367, 375, 381, 385, 430, 449, 449, 452, 464, 467, 602, 617, 617, 670, 680, 681, 702, 812, 859, 872, 885, 914, 930, 960, 967, 1020, 1022, 1023, 1171, 1202, 1203, 1223, 1246, 1250, 1323, 1324, 1329, 1433, 1437, 1459, 1629, 1630, 1631, 1638, 1662, 1664, 3309, 3313, 3313, 3322, 3326, 3330, 3364, 3365, 3366, 3377, 3378, 3397], "ζ = 1/3*": [24, 74, 80, 80, 90, 90, 97, 132, 132, 149, 165, 171, 171, 195, 195, 211, 220, 222, 222, 256, 256, 259, 267, 268, 268, 285, 285, 335, 345, 345, 355, 355, 359, 383, 383, 401, 432, 446, 450, 450, 468, 468, 614, 628, 628, 664, 678, 678, 704, 824, 824, 866, 887, 887, 941, 961, 961, 1022, 1022, 1022, 1181, 1196, 1196, 1230, 1230, 1251, 1317, 1329, 1329, 1434, 1434, 1459, 1625, 1635, 1635, 1649, 1649, 1654, 3311, 3313, 3313, 3324, 3324, 3336, 3363, 3363, 3372, 3379, 3389, 3389], "ζ = 1/2": [15, 58, 60, 75, 83, 90, 99, 130, 141, 154, 160, 176, 181, 186, 198, 208, 215, 220, 224, 246, 258, 263, 265, 269, 277, 281, 287, 336, 340, 350, 354, 356, 362, 380, 381, 400, 431, 446, 448, 451, 466, 470, 613, 626, 629, 665, 678, 679, 699, 822, 827, 870, 873, 902, 941, 962, 962, 1021, 1022, 1023, 1179, 1195, 1201, 1223, 1238, 1250, 1318, 1326, 1331, 1434, 1435, 1459, 1623, 1634, 1640, 1645, 1646, 1659, 3311, 3313, 3313, 3323, 3325, 3334, 3361, 3367, 3373, 3375, 3386, 3393]}, "(0, 0, ζ)": {"ζ = 0": [0, 0, 0, 32, 74, 74, 103, 110, 110, 114, 178, 178, 184, 184, 188, 207, 210, 212, 212, 250, 250, 256, 277, 277, 287, 294, 294, 345, 351, 351, 364, 364, 375, 376, 381, 381, 430, 449, 449, 449, 464, 464, 617, 617, 633, 680, 680, 702, 781, 812, 812, 885, 885, 911, 930, 960, 960, 1020, 1022, 1022, 1172, 1202, 1202, 1223, 1246, 1246, 1323, 1323, 1332, 1433, 1433, 1459, 1629, 1629, 1630, 1642, 1662, 1662, 3311, 3313, 3313, 3322, 3322, 3326, 3364, 3365, 3365, 3377, 3377, 3378], "ζ = 1/4*": [13, 16, 24, 51, 57, 84, 98, 105, 111, 121, 150, 180, 185, 187, 197, 200, 204, 220, 232, 243, 256, 257, 276, 278, 284, 285, 290, 346, 350, 354, 362, 368, 369, 378, 381, 382, 431, 440, 450, 459, 459, 468, 611, 623, 632, 675, 687, 700, 784, 804, 816, 880, 893, 908, 932, 949, 969, 1021, 1021, 1022, 1175, 1191, 1211, 1225, 1238, 1251, 1320, 1326, 1331, 1426, 1443, 1457, 1628, 1629, 1629, 1645, 1657, 1665, 3311, 3312, 3314, 3320, 3324, 3326, 3364, 3365, 3366, 3377, 3377, 3378], "ζ = 1/2": [22, 22, 35, 36, 82, 82, 102, 102, 103, 129, 129, 179, 186, 186, 197, 197, 207, 229, 235, 257, 257, 260, 260, 280, 281, 281, 286, 348, 348, 356, 364, 364, 372, 376, 383, 383, 434, 434, 454, 454, 465, 467, 609, 628, 628, 674, 695, 695, 794, 794, 818, 878, 901, 901, 939, 939, 972, 1021, 1021, 1021, 1181, 1181, 1215, 1231, 1231, 1252, 1320, 1329, 1329, 1423, 1451, 1451, 1628, 1628, 1630, 1651, 1651, 1666, 3312, 3312, 3315, 3319, 3325, 3325, 3364, 3364, 3366, 3377, 3378, 3378]}}, "density_of_states": {"bin_width_cm-1": 200, "percent_of_modes": [17, 23, 7, 8, 8, 6, 8, 3, 7, 0, 0, 0, 0, 0, 0, 0, 13], "percent_imaginary": "<0.1"}, "mean_frequency_cm-1": null, "zero_point_energy_meV_per_atom": null, "vibrational_entropy_J_per_K_mol_atoms": null, "isochoric_heat_capacity_J_per_K_mol_atoms": null}, "ground_state": {"method": "r²SCAN+U+rVV10", "program": "our DFT code", "energy_above_hull_meV_per_atom": 101, "magnetic_order": "none"}, "notes_on_the_results": {"notes": ["It isn't settled whether any mode is imaginary. The lowest calculated mode is 8i cm⁻¹ at Γ. That mode's stiffness is within the calculation's noise of zero. It has 36% of its kinetic energy on N, 34% on O and 21% on W. H moves furthest.", "The sums over the modes don't count as values, since they need every mode to be real, which is in doubt. With every imaginary mode taken as a real one of the same size, the sums over the zone give a mean frequency of 1014 cm⁻¹, a zero-point energy of 188.5 meV per atom, and at 298 K an entropy of 12.6 and a heat capacity of 12.0 J/(K·mol of atoms). The lowest gap in the spectrum runs from 297 to 335 cm⁻¹."]}, "run_times": {"this_property": ["Our DFT code, r²SCAN+U+rVV10 single point (30 atoms, 4×4×4 k-mesh): 18 s on 4 vCPUs (AMD EPYC).", "Our DFT code, r²SCAN+U+rVV10 single point, 139 runs: from 8 s (30 atoms, 4×4×4 k-mesh) to 33 s (60 atoms, 32 k-points) on 16 vCPUs, summing to 43 min.", "Our DFT code, r²SCAN+U DFPT permittivity and Born charges with their ground state (30 atoms, 48 k-points, further k-points of its own for the field's response): 24 s on 16 vCPUs (AMD EPYC).", "phonopy, phonon spectrum and thermal properties from given force constants (30 atoms): 13 s on 4 vCPUs (AMD EPYC).", "phonopy, phonon density of states from given force constants (30 atoms): 6 s on 4 vCPUs (AMD EPYC).", "phonopy, phonon dispersion from given force constants (30 atoms): 2 s on 4 vCPUs (AMD EPYC).", "Together these used 12 vCPU-hours."]}}